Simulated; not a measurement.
{"formula": "Ca2CuO3", "space_group": "Immm", "property": "relaxed structure and ground state", "method": {"name": "SCAN", "program": "VASP 6.6.1", "in_general": "The crystal is relaxed with density functional theory in VASP, a plane-wave PAW code, using SCAN, a meta-GGA functional, with spin. DFT starts from a learned potential's guess (PET-MAD or PET-OMat) where that lies near the starting structure, and from the starting structure too where the guess goes far. A few collinear magnetic orders are tried wherever a moment survives, and the relaxation keeps the starting symmetry unless such an order lowers it. All this is at 0 K, for perfectly ordered crystals, without zero-point energy, spin–orbit coupling, a Hubbard U or long-range dispersion forces. VASP gives the energies, forces and stresses, and our own optimiser moves the atoms and the cell, with the stress corrected for the finite cutoff."}, "values": {"volume_Å3_per_atom": 12.31, "density_g_per_cm3": 4.31, "formation_energy_eV_per_atom": -2.451, "band_gap_eV": 1.44, "least_direct_gap_eV": 1.64, "magnetic_order": "antiferromagnetic", "net_spin_moment_μB_per_formula_unit": 0.0, "largest_atomic_spin_moment_μB": 0.53}, "structure": {"cell": {"a": 3.24, "b": 3.766, "c": 12.11}, "sites": [["Ca", "4i", 0, 0, 0.3503], ["Cu", "2a", 0, 0, 0], ["O", "2d", 0.5, 0, 0.5], ["O", "4i", 0, 0, 0.1604]], "relaxed_in": "SCAN", "starting_structure": "a measured one from the Crystallography Open Database", "before_relaxation": {"space_group": "Immm", "cell": {"a": 3.259, "b": 3.779, "c": 12.239}, "sites": [["Ca", "4i", 0, 0, 0.35], ["Cu", "2a", 0, 0, 0], ["O", "2d", 0.5, 0, 0.5], ["O", "4i", 0, 0, 0.16]]}}, "measured": ["Measured at an unlisted temperature: a = 3.259 Å, b = 3.779 Å and c = 12.239 Å (Teske and Müller-Buschbaum, Zeitschrift für anorganische und allgemeine Chemie, 1971; COD 2002257). The relaxed volume is 2.0% smaller. In the measured cell, the relaxed fractional coordinates put every atom within 0.01 Å of its measured place."], "notes_on_the_results": {"notes": ["Relaxed Ca₂CuO₃: space group Immm, 6 atoms in the primitive cell, 12.31 Å³ per atom, 4.31 g/cm³", "Neighbours: Ca has 7 O (1 at 2.30, 2 at 2.43 and 4 at 2.49 Å). Cu has 4 O (2 at 1.88 and 2 at 1.94 Å) [CuO₄ square]. O1 has 2 Cu at 1.88 Å (180° apart) and 4 Ca at 2.43 Å. O2 has 1 Cu at 1.94 Å and 5 Ca (1 at 2.30 and 4 at 2.49 Å). The shortest Ca–Cu distance is 3.08 Å, Ca–Ca 3.24 Å and Cu–Cu 3.24 Å.", "Formation energy: −2.451 eV per atom, from fcc Ca (space group Fm-3m), fcc Cu (space group Fm-3m) and O₂ molecules.", "Magnetism: antiferromagnetic, with no net moment. Spins are opposed in all of the Cu–Cu pairs at 3.24 Å and in all at 3.77 Å. The spins form alternating (110) layers, 2.5 Å apart. The pairs that O bridges at over 140° are Cu–O–Cu at 3.77 Å (180°), all opposed. The moments within atomic spheres, whose radii are about 0.4 of each atom's shortest bond and so grow with it, are Cu ±0.53, O2 ±0.08 μB.", "This is the lowest state found from seven collinear starts. On the structure relaxed from parallel spins, rougher runs with fewer k-points give the states these energies in meV per Cu, by the share of Cu–Cu pairs that are opposed: this order (all at 3.24 Å, all at 3.78 Å, none at 6.48 Å and half at 6.53 Å), −152; half at 3.24 Å, all at 3.78 Å, all at 6.48 Å and half at 6.53 Å, −147; none at 3.24 Å, all at 3.78 Å, none at 6.48 Å and half at 6.53 Å, −143; no moments, −30; parallel (0.1 μB on Cu), 0. With each relaxed and with the full k-points, this state lies 123 meV per Cu below parallel spins. The list leaves out further states, from −1.9 up. In the list, the states at −30 and 0 are metals.", "Band gap (SCAN): 1.44 eV, indirect. The least direct gap is 1.64 eV. That is in the zone of the magnetic cell, which is twice as large as the crystal's primitive cell and folds its bands."]}, "run_times": {"this_calculation": ["VASP, SCAN single point, 7 runs (light settings): from 1.7 min (6 atoms, 240 k-points) to 14 min (12 atoms, 120 k-points, spin-polarised) on 4 vCPUs (AMD EPYC), summing to 39 min.", "VASP, SCAN single point, 7 runs (spin-polarised): from 3.6 min (12 atoms, 128 k-points, light settings) to 12 min (12 atoms, 144 k-points) on 16 vCPUs, summing to 49 min.", "The learned potential PET-OMat, finite-difference Hessian to precondition DFT's relaxation, 3 runs: from 8 s (6 atoms) to 10 s (12 atoms) on 4 vCPUs (Intel Xeon), summing to 26 s.", "VASP, SCAN relaxation, 4 runs (spin-polarised, 3 steps): from 6.0 min to 12 min (both of those: 12 atoms, 32 k-points) on 16 vCPUs, summing to 34 min.", "VASP, SCAN single point with band energies (12 atoms, 135 k-points, bands at 199 k-points, spin-polarised): 16 min on 16 vCPUs (AMD EPYC).", "Together these used 29 vCPU-hours."]}}